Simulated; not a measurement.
{"formula": "BaRuO3", "space_group": "P6_3/mmc", "property": "optical response and colour of a metal", "method": {"name": "r²SCAN", "program": "dft", "known_error": "In our tests on 21 metals, its reflectance near 633 nm missed the measured one by 4 percentage points in the median, but by 19 to 28 in copper, TiN and AuAl₂, and in an earlier test by 38 in VN."}, "notes": ["The spectrum is that of independent particles, without local fields or spin–orbit coupling. The free electrons' damping isn't calculated, but taken as 0.1 eV. The transitions between bands are smeared by 0.1 eV, and their lifetimes, which would smooth peaks and dips, are left out.", "A reflectance is a flat surface's at normal incidence, and the colour is that of its mirror reflection in daylight. They and ε are means over polarisations. The film is free-standing and has that mean ε, and the sunlight is AM1.5G. The sphere is far smaller than the wavelength, and a value for a range is a mean over photon energy. The dip is the lowest clear local minimum from 390 to 750 nm, and its place is only rough.", "These are the figures of the magnetic order that is given, and can change much with that order. The plasma energy and colour can be far off if the moments are false.", "The lowest plasmon is taken as the first energy at which ε₁ rises through zero with an ε₂ under 2, or under 5 if that zero is sharp.", "The remaining notes are on the crystal's structure and ground state.", "The measured crystal that matches it was made under high pressure, and may be only metastable at normal pressure.", "Without a U, r²SCAN can turn an insulating oxide or halide with moments into a metal.", "r²SCAN can give a metal moments that are too large, or that the real one lacks, and can choose the wrong order."], "caution": "The crystal's structure or ground state is in some doubt; see the notes after the results.", "values": {"unscreened_plasma_energy_of_free_electrons_eV": 1.57, "least_unscreened_plasma_energy_over_polarisations_eV": 1.23, "polarisation_of_plasmon_and_onset": "along c", "lowest_plasmon_eV": null, "interband_onset_eV": null, "reflectance_percent": {"450 nm": 18, "550 nm": 16, "633 nm": 10, "650 nm": 10}, "permittivity_at_633_nm": {"ε1": 3.4, "ε2": 1.2}, "dip_in_reflectance": {"wavelength_nm": 670, "reflectance_percent": 9}, "interband_ε2": {"0.5 eV": 34, "0.75 eV": 15, "1 eV": 6.2, "1.25 eV": 3.9, "1.5 eV": 2.3, "2 eV": 1.2, "3 eV": 2.5, "5 eV": 3.8}, "colour_CIELAB": {"L*": 46, "a*": -7, "b*": -6, "C*": 10}, "sunlight_absorbed_by_an_opaque_piece_percent": 72, "daylight_through_a_10_nm_film_percent": 81, "width_of_hyperbolic_range_eV": 0.0, "absorption_of_a_small_sphere_in_water_um2_per_um3": {"400 to 700 nm": 6.9, "700 to 1350 nm": 19}, "mean_interband_ε2_from_800_to_2500_nm": 11}, "structure": {"cell": {"a": 5.744, "c": 14.124}, "sites": [["Ba", "2b", 0, 0, 0.25], ["Ba", "4f", "1/3", "2/3", 0.0906], ["Ru", "2a", 0, 0, 0], ["Ru", "4f", "1/3", "2/3", 0.6564], ["O", "6h", 0.5148, 0.0296, 0.25], ["O", "12k", 0.1645, 0.329, 0.5801]], "relaxed_in": "r²SCAN", "starting_structure": "a measured one from the Crystallography Open Database"}, "ground_state": {"method": "r²SCAN", "program": "dft", "energy_above_hull_meV_per_atom": 0, "magnetic_order": "ferromagnetic"}, "notes_on_the_results": {"notes": ["The free electrons' plasma energy is 1.57 eV (1.2 across c and 2.1 along c). The plasmon is given for light polarised along c, where the crystal conducts best. That polarisation's ε₁ first rises through zero at 1.60 eV, but with an ε₂ of 2.3 that is too damped to count as a plasmon. With such a loss a zero counts only if its width is under a fifth of its energy, and this one's width is 0.53 eV. That polarisation has no plasmon up to 24 eV.", "Up to 8 eV, the mean ε₂ of the transitions between bands has local peaks of 5.6 at 4.3 eV and 5.3 at 6.4 eV. For light polarised along c, the ε₂ of the transitions between bands is already over 1 at 0.3 eV, the lowest energy that is looked at, so no onset is given. But it falls under 1 higher up. Counting only energies below 5 eV, it stays there longest from 1.96 eV, and that stretch ends at 2.43 eV.", "At 633 nm, depending on the polarisation, it reflects 12% across c and 7% along c, a contrast of 6 points by the unrounded values.", "Between 0.5 and 5 eV, a small sphere of it in water absorbs with its most prominent peak at 1.18 eV, where its cross-section for each volume is 25 μm² per μm³ and ε is −3.4 + 4.6i for the polarisation that absorbs most. The sphere's plasmon needs ε₁ near −3.5 and a small ε₂.", "From 0.3 eV, the lowest energy that is looked at, to 0.54 eV, ε₁ is negative for one polarisation and positive for another, and that is the widest of several such stretches. But to count as hyperbolic it has to be larger in size than ε₂ in both, and no such range is 0.05 eV wide. Within that stretch it comes nearest at 0.40 eV, where ε is 13 + 33i across c and −43 + 45i along c.", "The remaining notes are on the crystal's structure and ground state.", "The Ru ions lie on a symmetry axis and, by a rough count from the net moment, may have their d level partly filled, and no run started from a Jahn–Teller distortion that alternates from ion to ion. So r²SCAN could have missed a gap that needs such a distortion, or an order of the orbitals or charges.", "The ground state leaves out spin–orbit coupling, which is strong on Ru, and can change or remove the moments, and with them the order and any gap."]}, "run_times": {"this_property": ["r²SCAN single point with independent-particle optics (30 atoms, 324 k-points, 186 empty bands, spin-polarised): 2.6 h on 16 vCPUs (AMD EPYC)."]}}